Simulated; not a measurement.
{"formula": "Sr2BiIrO6", "space_group": "R-3", "property": "lattice thermal conductivity", "of": {"temperature_K": 300}, "method": {"name": "harmonic phonons by finite displacements in r²SCAN", "program": "Our DFT code for the forces and phonopy 4.13 for the interpolation, with our own scripts for the force constants and sums", "known_error": "In our tests of r²SCAN, 11 of 136 crystals with a measured structure had an imaginary mode, and in 7 crystals whose lowest mode was at 20i to 73i cm⁻¹, VASP's lay within 9 cm⁻¹ of it."}, "notes": ["Wavevectors q are in the reciprocal axes of the conventional cell.", "The vibrations are calculated without spin–orbit coupling, which can shift them with such heavy atoms.", "The remaining notes are on the crystal's structure and ground state.", "With spin–orbit coupling a gap in r²SCAN is usually too narrow, so it needn't be nearer the real one than the gap without.", "The magnetic orders were compared without spin–orbit coupling, which is strong on Ir, and can change which is lowest.", "r²SCAN can choose the wrong magnetic order, or give one to a crystal that really has none."], "caution": "Some of these results are doubtful; see the notes after them.", "values": {"conductivity_W_per_m_K": null}, "structure": {"cell": {"a": 5.995, "c": 13.779}, "sites": [["Sr", "6c", 0, 0, 0.2599], ["Bi", "3a", 0, 0, 0], ["Ir", "3b", 0, 0, 0.5], ["O", "18f", 0.0343, 0.432, 0.2475]], "relaxed_in": "r²SCAN", "starting_structure": "a calculated one, made by putting other elements into a structure from the Materials Project or the Crystallography Open Database and relaxing it with the learned potential PET-OMat"}, "ground_state": {"method": "r²SCAN", "program": "our DFT code", "energy_above_hull_meV_per_atom": 52, "magnetic_order": "antiferromagnetic"}, "notes_on_the_results": {"notes": ["No conductivity was calculated, since the Boltzmann equation needs every phonon to be real.", "With so small a gap the electrons are smeared by 0.15 eV, as a metal's are, which can put some of them across it.", "There are imaginary modes at 1 of the 4 wavevectors that were calculated. The lowest calculated mode is 159i cm⁻¹ at q = (1/2, 0, 1/2). It has 61% of its kinetic energy on O and 34% on Bi, and moves the atoms mostly perpendicular to c. O moves furthest. So the crystal would distort at 0 K, unless zero-point motion prevents it. Heat can make such a structure stable, which harmonic phonons can't show.", "The remaining notes are on the crystal's structure and ground state.", "Without a U, the gap in r²SCAN of a compound with moments on an open d shell can be several times too narrow."]}, "run_times": {"this_property": ["Our DFT code, r²SCAN single point, 51 runs (spin-polarised): from 19 s (20 atoms, 256 k-points) to 2.7 min (40 atoms, 128 k-points) on 16 vCPUs (AMD EPYC), summing to 80 min.", "phonopy, phonon spectrum and thermal properties from given force constants (10 atoms): 1 s on 4 vCPUs (AMD EPYC).", "phonopy, phonon density of states from given force constants (10 atoms): 2 s on 4 vCPUs (AMD EPYC).", "Together these used 21 vCPU-hours."]}}